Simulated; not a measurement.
{"formula": "Mg6Sn2Ge", "space_group": "P-3m1", "property": "electric field gradients and quadrupole couplings", "method": {"name": "r²SCAN", "program": "dft", "known_error": "In our tests on 74 crystals, 83 quadrupole couplings of various elements lay typically 10% from the measured ones, and within 25% four times in five, though small ones can be far off."}, "notes": ["The gradients are for atoms at rest. Vzz is the tensor's principal value of largest size. A coupling is the size of eQVzz/h, for the isotope's tabulated quadrupole moment Q (Stone, IAEA, INDC(NDS)-0833, 2021). A site's number counts its element's sites in the structure's order.", "Spin–orbit coupling is left out, which can move the gradients at and beside Sn. In our tests it moved some heavy elements' by next to nothing, and Bi's in Bi₂Se₃ by over half.", "The remaining notes are on the crystal's structure and ground state.", "With spin–orbit coupling a gap in r²SCAN is usually too narrow, so it needn't be nearer the real one than the gap without."], "caution": "The crystal's structure or ground state is in some doubt; see the notes after the results.", "values": {"sites": {"Mg1": {"Vzz_1e21_V_per_m2": -0.193, "asymmetry": 0.0, "Vzz_axis": "along c (towards a neighbouring Ge)", "isotope": "25Mg", "quadrupole_coupling_size_MHz": 0.931, "highest_NQR_line_MHz": 0.279}, "Mg2": {"Vzz_1e21_V_per_m2": -0.053, "asymmetry": 0.0, "Vzz_axis": "along c (towards a neighbouring Sn)", "isotope": "25Mg", "quadrupole_coupling_size_MHz": 0.257, "highest_NQR_line_MHz": 0.077}, "Mg3": {"Vzz_1e21_V_per_m2": 0.136, "asymmetry": 0.0, "Vzz_axis": "along c (towards a neighbouring Sn)", "isotope": "25Mg", "quadrupole_coupling_size_MHz": 0.655, "highest_NQR_line_MHz": 0.197}, "Sn": {"Vzz_1e21_V_per_m2": 2.47, "asymmetry": 0.0}, "Ge": {"Vzz_1e21_V_per_m2": -3.61, "asymmetry": 0.0, "isotope": "73Ge", "quadrupole_coupling_size_MHz": 17.1, "highest_NQR_line_MHz": 2.85}}}, "structure": {"cell": {"a": 4.695, "c": 11.47}, "sites": [["Mg", "2c", 0, 0, 0.24], ["Mg", "2d", "1/3", "2/3", 0.076], ["Mg", "2d", "1/3", "2/3", 0.5848], ["Sn", "2d", "1/3", "2/3", 0.3293], ["Ge", "1a", 0, 0, 0]], "relaxed_in": "r²SCAN", "starting_structure": "a calculated one from the Materials Project"}, "ground_state": {"method": "r²SCAN", "program": "dft", "energy_above_hull_meV_per_atom": 14, "magnetic_order": "none"}, "notes_on_the_results": {"notes": ["The remaining notes are on the crystal's structure and ground state.", "In r²SCAN, a gap as narrow as this crystal's is often half the real one, or less."]}, "run_times": {"this_property": ["r²SCAN single point with electric field gradients (9 atoms, 243 k-points): 9 s on 4 vCPUs (AMD EPYC)."]}}